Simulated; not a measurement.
{"formula": "V2CrRu3", "space_group": "Cmmm", "property": "plasma frequency and Fermi velocity", "method": {"name": "r²SCAN", "program": "The DFT code and BoltzTraP2 26.3.1", "known_error": "In our tests on 28 metals, its plasma frequencies missed the measured ones by 13% in the median and were mostly too high, most of all in the magnets Fe and FeSn, at 1.7 and 2.6 times the measured."}, "notes": ["BoltzTraP2 interpolated the bands from 1089 irreducible k-points. The sums over the Fermi surface are at 300 K, without spin–orbit coupling. The plasma frequency is Drude's, unscreened. All electrons are taken to have one mean free path λ, which isn't calculated. Correlations that make electrons heavier are left out.", "These are the figures of the magnetic order that is given, and can change much with that order.", "The remaining notes are on the crystal's structure and ground state.", "r²SCAN puts the magnetic metals Cr, Fe and Co too low in energy beside many of their compounds, so one that has been made can seem unstable, most of all where that element is among its competing phases.", "r²SCAN can give a metal moments that are too large, or that the real one lacks, and can choose the wrong order."], "structure": {"cell": {"a": 4.249, "b": 12.624, "c": 3.003}, "sites": [["V", "4i", 0, 0.3379, 0], ["Cr", "2a", 0, 0, 0], ["Ru", "2c", 0.5, 0, 0.5], ["Ru", "4j", 0, 0.1721, 0.5]], "relaxed_in": "r²SCAN", "starting_structure": "a calculated one from the Alexandria database"}, "values": {"plasma_frequency_eV": 4.51, "rms_fermi_velocity_1e5_m_per_s": 3.55, "resistivity_times_mean_free_path_1e-16_ohm_m2": 9.97, "lowest_plasma_frequency_eV": 3.94, "highest_plasma_frequency_eV": 4.93, "resistivity_times_mean_free_path_along_best_axis_1e-16_ohm_m2": 7.93, "resistivity_times_mean_free_path_along_worst_axis_1e-16_ohm_m2": 13.0, "spin_polarisation_of_current_percent": 13}, "ground_state": {"method": "r²SCAN", "program": "dft", "energy_above_hull_meV_per_atom": 48, "magnetic_order": "ferromagnetic"}, "notes_on_the_results": {"notes": ["The plasma frequency is 4.93 eV along c, 4.59 along a and 3.94 along b, with a root mean square of 4.51.", "The resistivity times λ is 7.93 × 10⁻¹⁶ Ω m² along c, 10.2 along a and 13.0 along b, with a harmonic mean of 9.97.", "The mean plasma frequency is 3.39 eV for the majority spin and 2.97 eV for the minority spin, which add in squares. In these sums the two spins have 0.69 and 0.14 states per eV and atom, with root-mean-square velocities of 2.92 and 5.73 × 10⁵ m/s. With one relaxation time, the current's spin polarisation is 13%, in favour of the majority spin."]}, "run_times": {"this_property": ["r²SCAN single point with band energies, 6 runs (6 atoms, 1,080 k-points, spin-polarised): from 13 s (bands at 161 k-points) to 39 s (bands at 545 k-points) on 16 vCPUs (AMD EPYC), summing to 1.9 min.", "BoltzTraP2, band interpolation and Boltzmann transport, 3 runs (6 atoms): from 11 s (19 bands, 161 irreducible k-points) to 16 s (21 bands, 1,089 irreducible k-points) on 4 vCPUs (AMD EPYC), summing to 40 s.", "Together these used 34 vCPU-minutes."]}}